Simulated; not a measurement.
{"formula": "Ca3Ru2O7", "space_group": "Cmc2_1", "property": "a calculation that gave no result", "of": {"calculation": "a search for hops in a learned potential", "settings": {"ion": "O", "by": "interstitial"}}, "method": {"name": "a search for hops in a learned potential, for the crystal as relaxed in r²SCAN", "program": "UPET 0.3.1, and the DFT code"}, "notes": ["The remaining notes are on the crystal's structure and ground state.", "Without a U, r²SCAN can turn an insulating oxide or halide with moments into a metal.", "r²SCAN can give a metal moments that are too large, or that the real one lacks, and can choose the wrong order."], "caution": "The crystal's structure or ground state is in some doubt; see the notes after the results.", "structure": {"cell": {"a": 19.454, "b": 5.374, "c": 5.548}, "sites": [["Ca", "4a", 0, 0.2338, 0], ["Ca", "8b", 0.1884, 0.2431, 0.1151], ["Ru", "8b", 0.0988, 0.2526, 0.5595], ["O", "4a", 0, 0.338, 0.5803], ["O", "8b", 0.0806, 0.0519, 0.2602], ["O", "8b", 0.1169, 0.4504, 0.8542], ["O", "8b", 0.1987, 0.1794, 0.5382]], "relaxed_in": "r²SCAN", "starting_structure": "a calculated one from the Materials Project"}, "ground_state": {"method": "r²SCAN", "program": "dft", "energy_above_hull_meV_per_atom": 8, "magnetic_order": "ferromagnetic", "kind_of_order_is_decided_in_this_method": false}, "notes_on_the_results": {"notes": ["No barrier is given for interstitial O, since the search in the learned potential failed to reach the saddle of a hop that may decide the barrier. So DFT had no sound path to calculate. The search ran in the learned potential PET-OMat, in a supercell of 96 atoms that repeats every 7.7 Å, with the crystal's lattice held. The interstitial and its saddles were then relaxed again in a cell of 288 atoms (11.1 Å), whose energies are given. The interstitial can rest in several forms. Form A is a pair of O atoms 2.43 Å apart that share one O4 site. Form B, which is 0.02 eV lower, is at (0.27, 0.58, 0.41), with 1 O at 1.50 Å. Form C, which is 0.19 eV higher, is at (0.28, 0.40, 0.24), with 3 Ca at 2.19 to 2.31 Å and 1 O at 1.47 Å. Form D, which is 0.24 eV higher, is a pair of O atoms 2.37 Å apart that share one O4 site. Form E, which is 0.40 eV higher, is at (0.23, 0.37, 0.45), with 3 Ca at 2.15 to 2.36 Å and 1 O at 1.49 Å. Energies are counted from the interstitial's lowest form. The interstitial's lowest hops are one from form B to form A, of 0.78 Å, with its saddle at 0.16 eV; one from form A to form E, in which 2 atoms move together, by 2.05 and 0.78 Å, at 0.43 eV; one from form A to form C, in which 2 atoms move together, by 1.01 and 0.78 Å, at 0.46 eV; one from form A to form D, in which 2 atoms move together, by 1.03 and 0.82 Å, at 0.65 eV; one from form C to form E, in which 2 atoms move together, by 1.32 and 1.28 Å, at 0.80 eV. Of 20 candidate hops, 6 were followed to a saddle. As the potential relaxes them, without DFT, the hops that it followed to a saddle cross the crystal along c at 0.80 eV, which is at best an upper limit. That figure doesn't count as a value. Halfway along, and roughly relaxed by the potential in the smaller cell, 2 hops whose saddles weren't reached lie at 0.33 eV (though its saddle is probably over 0.49) and 0.52 eV. The search broke down there, so that is no result. Their bands had their highest images at 39.41 eV and 4.93 eV when given up, which is no result either. Every barrier, place, length and energy here, but the perfect crystal's, comes from structures that the learned potential relaxed and DFT didn't. Fixed settings of the search for hops, unless a run says otherwise: BFGS relaxes the defect's forms to 0.015 eV/Å or for 150 steps, whichever comes first. Each hop is first relaxed halfway along, in up to 5 of the roomiest ways past the atoms in between. Only hops that may bear on a barrier, and a few more, get a band, by one of those ways. Another way gets one only if its middle lies below that band's top, so a lower way can be missed. A band starts with 5 to 9 images between its ends, and has springs of 1 eV/Å² and the improved tangent. FIRE moves it to 0.3 eV/Å or for 25 steps, and then, with its top image climbing and looser limits for the others, to 0.04 eV/Å or for 80 steps. A band that passes a resting place is split there. A top image that hasn't settled is then moved on its own, by BFGS. A hop is given up if its ends relax to other places, if over 0.12 eV/Å is left on its top image, or if an atom jumps over 2.2 Å between images. In a larger cell BFGS relaxes each form and saddle to 0.01 eV/Å or for 110 steps, with a saddle kept from moving along its band. Any band still running 120 minutes into the search is stopped, and so is any relaxation at 180 minutes. Within one search, any second potential only recalculates the energies, with no atom moved, and its figures aren't given here.", "The remaining notes are on the crystal's structure and ground state.", "Learned potentials relaxed some other structures of this formula and put them higher, and DFT didn't calculate them, so one may still be lower.", "The magnetic order is undecided, since the lowest states are too close to rank with confidence.", "The ground state leaves out spin–orbit coupling, which is strong on Ru, and can change or remove the moments, and with them the order and any gap."]}, "run_times": {"this_calculation": ["The learned potential PET-OMat, relaxations and nudged elastic bands for an interstitial's hops, then single points of the smaller cell in MACE-MPA-0 (97 atoms, at least 6 paths, minima and saddles relaxed again with 289 atoms): 18 min on 16 vCPUs (AMD EPYC)."]}}